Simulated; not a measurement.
{"formula": "BiCrTaO6", "space_group": "Cmm2", "property": "relaxed structure and formation energy", "method": {"name": "r²SCAN+U (U = 1 eV on Cr)", "program": "dft", "known_error": "On oxides and halides with a U in our tests, it missed measured formation enthalpies by 0.03 eV per atom and volumes by 1% on average. Its competing phases and elements may have used any of our builds. Put on one zero, their energies agreed within 0.13 meV per atom in nine of ten, but about one magnetic run in fifty ended in another state."}, "notes": ["A learned potential took the relaxation's first steps, and DFT finished it. No distortion of lower symmetry was looked for, except any that an order of spins or orbitals brings, so the crystal may be unstable against one.", "The values with spin–orbit coupling rest on a further run, with no atom moved and the spins started along c. All the others leave it out. In our tests on four compounds of Pb, formation energies lay 0.12 eV per atom below measured enthalpies on average without the coupling, and 0.03 below with it.", "The hull is built from a list of measured and predicted phases of these elements, in the same method. Most of those were relaxed by a learned potential and then loosely by DFT, which in a few left the potential's cell as it was.", "The energies of the metals with a U, and of O₂, F₂ and Cl₂, each have a shift that is fitted to measured formation enthalpies.", "A label such as Bi1 counts that element's sites, in the structure's order.", "Our list of phases has no other structure of this formula, so none was compared.", "In our tests on oxides, the gap in r²SCAN with a U missed measured ones by 0.5 eV on average, and was about as often too wide as too narrow.", "r²SCAN+U can choose the wrong magnetic order, or give one to a crystal that really has none."], "caution": "Some of these results are doubtful; see the notes after them.", "values": {"formation_energy_eV_per_atom": -2.252, "energy_above_hull_meV_per_atom": 124, "band_gap_eV": 0.19, "gap_is_direct": false, "least_direct_gap_eV": 0.58, "density_g_per_cm3": 8.15, "volume_Å3_per_atom": 12.18, "magnetic_order": "ferrimagnetic", "kind_of_order_is_decided_in_this_method": true, "net_moment_μB_per_formula_unit": 0.0, "formation_energy_with_spin_orbit_eV_per_atom": -2.194, "band_gap_with_spin_orbit_eV": 0.2, "dimensions_of_bonding": 3, "is_polar": true, "nearest_neighbours_Å": {"Ta–O": 1.89, "Cr–O": 1.97, "Bi–O": 2.12}, "neighbours": {"Bi1": "6 O (4 at 2.25 and 2 at 2.40 Å) [BiO₆ octahedron, angles 71 to 106°]", "Bi2": "6 O (2 at 2.12, 2 at 2.13 and 2 at 2.14 Å) [BiO₆ octahedron, angles 79 to 100°]", "Cr1 and Cr2": "6 O at 1.97 to 2.04 Å [CrO₆ octahedron, angles 71 to 103°]", "Ta1 and Ta2": "6 O at 1.89 to 2.10 Å [TaO₆ octahedron, angles 74 to 101°]", "O1, O3, O4, O5 and O6": "1 Cr at 1.98 to 2.04 Å, 1 Ta at 1.94 to 2.10 Å and 1 Bi at 2.12 to 2.25 Å", "O2": "1 Ta at 1.89 Å, 1 Cr at 1.97 Å (Ta–O–Cr 144°) and 1 Bi at 2.40 Å"}, "shortest_distances_of_other_pairs_Å": {"Bi–Cr": 3.15, "Cr–Ta": 3.18, "Bi–Ta": 3.19}, "lowest_mixture_of_other_formulas": [{"formula": "BiTaO4", "space_group": "Pnna", "share_of_atoms": 0.667, "formation_energy_eV_per_atom": -2.525, "structure_is_from": "the Materials Project"}, {"formula": "CrO2", "space_group": "P4_2/mnm", "share_of_atoms": 0.333, "formation_energy_eV_per_atom": -2.077, "structure_is_from": "the Materials Project"}], "energy_above_that_mixture_meV_per_atom": 124}, "structure": {"cell": {"a": 6.702, "b": 6.844, "c": 9.562}, "sites": [["Bi", "2a", 0, 0, 0], ["Bi", "2b", 0, 0.5, 0.4881], ["Cr", "2a", 0, 0, 0.3296], ["Cr", "2b", 0, 0.5, 0.8193], ["Ta", "2a", 0, 0, 0.662], ["Ta", "2b", 0, 0.5, 0.1543], ["O", "4d", 0.1842, 0, 0.4915], ["O", "4d", 0.2078, 0, 0.7959], ["O", "4d", 0.2097, 0, 0.1836], ["O", "4e", 0, 0.2967, 0.3193], ["O", "4e", 0, 0.3011, 0.661], ["O", "4e", 0, 0.3279, 0.9924]], "relaxed_in": "r²SCAN+U (U = 1 eV on Cr)", "before_relaxation": {"source": "a calculated one from the Alexandria database", "space_group": "P4_2nm", "cell": {"a": 4.846, "c": 9.729}, "sites": [["Bi", "2a", 0, 0, 0], ["Cr", "2a", 0, 0, 0.328], ["Ta", "2a", 0, 0, 0.668], ["O", "4c", 0.1741, 0.1741, 0.4979], ["O", "4c", 0.2047, 0.2047, 0.1787], ["O", "4c", 0.2049, 0.2049, 0.8097]]}}, "notes_on_the_results": {"notes": ["The crystal's relaxation began in space group P4_2nm with 18 atoms in the primitive cell, and didn't keep that symmetry.", "Through its 6 O, each Bi shares edges with 1 Cr and 1 Ta, and corners with 4 Cr and 4 Ta. Through its 6 O, each Cr shares edges with 1 Bi and 1 Ta, and corners with 4 Bi and 4 Ta. Through its 6 O, each Ta shares edges with 1 Bi and 1 Cr, and corners with 4 Bi and 4 Cr.", "The formation energy is relative to rhombohedral Bi, Cr's fitted energy, bcc Ta and O₂'s fitted energy.", "Its opposed Cr moments are equal, as in an antiferromagnet, and it counts as ferrimagnetic only because no symmetry relates their sites.", "Against the structure on which the magnetic orders were first compared, the lowest one's relaxation strains the crystal by up to 1.1% and shifts atoms by up to 0.15 Å.", "Occupations of the d shells' natural orbitals, out of 1 for each spin, with U = 1 eV on Cr: Cr1, majority 0.97 × 2, 0.96, 0.30, 0.29 and minority 0.24, 0.22, 0.09 × 2, 0.08; Cr2, majority 0.98, 0.97, 0.96, 0.30, 0.29 and minority 0.23 × 2, 0.09 × 2, 0.06.", "The electrons with a U may settle in several states, and this is the lowest that a search found in this cell.", "The band gap is indirect, from the zone-boundary point k = (0.5, 0.5, 0.5) to the zone-boundary point k = (0, 1, 0). Both edges of the gap belong to the spin of the positive moments. The least direct gap within one spin lies at the zone-boundary point k = (0, 1, 0). Here k is in the reciprocal axes of the conventional cell.", "Spin–orbit coupling changes the gap by at most a third, and on average narrows the direct gaps by under a third of the least one, so the bands are taken not to be inverted by it."]}, "run_times": {"relaxation_and_ground_state": ["The learned potential PET-OMat, first guess at the structure, which DFT may not use (18 atoms): 10 s on 4 vCPUs (AMD EPYC).", "r²SCAN+U single point, 14 runs: from 16 s (18 atoms, 128 k-points, light settings) to 40 s (18 atoms, 128 k-points, spin-polarised, light settings) on 4 vCPUs (AMD EPYC), summing to 6.7 min.", "r²SCAN+U single point, 25 runs (spin-polarised): from 14 s (18 atoms, 128 k-points, light settings) to 57 s (36 atoms, 96 k-points) on 16 vCPUs, summing to 12 min.", "r²SCAN+U search for the lowest filling of the orbitals, 3 runs (spin-polarised, light settings): from 23 s (18 atoms, 18 k-points) to 31 s (36 atoms, 8 k-points) on 4 vCPUs (AMD EPYC), summing to 78 s.", "r²SCAN+U relaxation, 6 runs (spin-polarised): from 28 s (18 atoms, 108 k-points, 7 steps) to 3.1 min (36 atoms, 96 k-points, 14 steps) on 16 vCPUs (AMD EPYC), summing to 7.9 min.", "r²SCAN+U single point with band energies, 2 runs (18 atoms, 192 k-points, spin-polarised): 24 s (bands at 9 k-points) and 33 s (bands at 104 k-points) on 16 vCPUs.", "r²SCAN+U single point with band energies (18 atoms, 72 k-points, bands at 11 k-points, spin-polarised): 32 s on 4 vCPUs (AMD EPYC).", "r²SCAN+U+SOC single point with band energies, 2 runs (18 atoms, 72 k-points): 28 s (with a search for the band edges over many further k-points) and 30 s (bands at 11 k-points) on 16 vCPUs (AMD EPYC).", "Together these used 6.5 vCPU-hours."]}}